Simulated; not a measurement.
{"formula": "Rb2KGaF6", "space_group": "Fm-3m", "property": "relaxed structure and formation energy", "method": {"name": "r²SCAN", "program": "dft", "known_error": "On oxides and halides in our tests, it missed measured formation enthalpies by 0.07 eV per atom and volumes by 1% on average. Its competing phases and elements may have used one too. Put on one zero, their energies agreed within 0.13 meV per atom in nine of ten, but about one magnetic run in fifty ended in another state."}, "notes": ["A learned potential took the relaxation's first steps, and DFT finished it. No distortion of lower symmetry was looked for, except any that an order of spins or orbitals brings, so the crystal may be unstable against one.", "The hull is built from a list of measured and predicted phases of these elements, in the same method. Most of those were relaxed by a learned potential and then loosely by DFT, which in a few left the potential's cell as it was.", "The formation energy is relative to bcc Rb, bcc K, α-Ga and F₂ molecules.", "The gap of a halide in r²SCAN is typically 25 to 35% too narrow, by our tests."], "structure": {"cell": {"a": 8.79}, "sites": [["Rb", "8c", 0.25, 0.25, 0.25], ["K", "4a", 0, 0, 0], ["Ga", "4b", 0.5, 0.5, 0.5], ["F", "24e", 0.2843, 0, 0]], "relaxed_in": "r²SCAN", "before_relaxation": {"source": "a calculated one from the Materials Project", "space_group": "Fm-3m", "cell": {"a": 8.757}, "sites": [["Rb", "8c", 0.25, 0.25, 0.25], ["K", "4a", 0, 0, 0], ["Ga", "4b", 0.5, 0.5, 0.5], ["F", "24e", 0.2834, 0, 0]]}}, "values": {"formation_energy_eV_per_atom": -3.069, "energy_above_hull_meV_per_atom": 0, "cohesive_energy_eV_per_atom": 4.11, "band_gap_eV": 7.11, "gap_is_direct": true, "least_direct_gap_eV": 7.11, "density_g_per_cm3": 3.85, "volume_Å3_per_atom": 16.98, "magnetic_order": "none", "dimensions_of_bonding": 3, "is_polar": false, "nearest_neighbours_Å": {"Ga–F": 1.9, "K–F": 2.5, "Rb–F": 3.12}, "neighbours": {"Rb": "12 F at 3.12 Å [RbF₁₂ cuboctahedron]", "K": "6 F at 2.50 Å [KF₆ octahedron]", "Ga": "6 F at 1.90 Å [GaF₆ octahedron]", "F": "1 Ga at 1.90 Å, 1 K at 2.50 Å and 4 Rb at 3.12 Å"}, "shortest_distances_of_other_pairs_Å": {"Rb–K": 3.81, "Rb–Ga": 3.81}, "lowest_mixture_of_other_formulas": [{"formula": "Rb3GaF6", "space_group": "I4/m", "share_of_atoms": 0.667, "formation_energy_eV_per_atom": -3.048, "structure_is_by_analogy": true}, {"formula": "K3GaF6", "space_group": "I4/m", "share_of_atoms": 0.333, "formation_energy_eV_per_atom": -3.061}], "energy_above_that_mixture_meV_per_atom": -16}, "notes_on_the_results": {"notes": ["Another structure of this formula, one from the Materials Project in space group I4/m, lies 3 meV per atom below the crystal, which counts as a tie, and its volume is about 2% smaller.", "The relaxed crystal is itself among the listed phases, one from the Materials Project, and the Materials Project or the COD lists a sample in its space group.", "No moments survive from a start with parallel spins.", "The band gap is direct, at Γ."]}, "run_times": {"relaxation_and_ground_state": ["r²SCAN single point, 2 runs (10 atoms): 6 s (4×4×4 k-mesh, spin-polarised) and 7 s (6×6×6 k-mesh) on 4 vCPUs (AMD EPYC).", "r²SCAN relaxation (10 atoms, 4×4×4 k-mesh, 3 steps): 7 s on 4 vCPUs (AMD EPYC).", "r²SCAN single point with band energies, 2 runs (10 atoms, 4×4×4 k-mesh): 6 s (bands at 2 k-points) and 7 s (bands at 32 k-points) on 4 vCPUs.", "Together these used 2.2 vCPU-minutes."]}}